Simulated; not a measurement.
{"formula": "NiSbAs", "space_group": "Pmn2_1", "property": "plasma frequency and Fermi velocity", "method": {"name": "r²SCAN", "program": "The DFT code and BoltzTraP2 26.3.1", "known_error": "In our tests on 28 metals, its plasma frequencies missed the measured ones by 13% in the median and were mostly too high, most of all in the magnets Fe and FeSn, at 1.7 and 2.6 times the measured."}, "notes": ["BoltzTraP2 interpolated the bands from 308 irreducible k-points. The sums over the Fermi surface are at 300 K, without spin–orbit coupling. The plasma frequency is Drude's, unscreened. All electrons are taken to have one mean free path λ, which isn't calculated. Correlations that make electrons heavier are left out."], "values": {"plasma_frequency_eV": 4.28, "rms_fermi_velocity_1e5_m_per_s": 5.36, "resistivity_times_mean_free_path_1e-16_ohm_m2": 15.7, "lowest_plasma_frequency_eV": 3.77, "highest_plasma_frequency_eV": 4.88, "resistivity_times_mean_free_path_along_best_axis_1e-16_ohm_m2": 13.1, "resistivity_times_mean_free_path_along_worst_axis_1e-16_ohm_m2": 19.0}, "structure": {"cell": {"a": 3.729, "b": 4.943, "c": 6.056}, "sites": [["Ni", "2a", 0, 0.2251, 0], ["Sb", "2a", 0, 0.4609, 0.3696], ["As", "2a", 0, 0.0344, 0.6411]], "relaxed_in": "r²SCAN", "starting_structure": "a calculated one, made by putting other elements into a structure from the Materials Project or the Crystallography Open Database and relaxing it with the learned potential PET-OMat"}, "ground_state": {"method": "r²SCAN", "program": "dft", "energy_above_hull_meV_per_atom": 11, "magnetic_order": "none"}, "notes_on_the_results": {"notes": ["The plasma frequency is 4.88 eV along a, 4.12 along c and 3.77 along b, with a root mean square of 4.28. On their own k-mesh, these sums have 0.45 states per eV and atom at the Fermi level.", "The resistivity times λ is 13.1 × 10⁻¹⁶ Ω m² along a, 16.2 along c and 19.0 along b, with a harmonic mean of 15.7."]}, "run_times": {"this_property": ["r²SCAN single point with band energies (6 atoms, 400 k-points, bands at 120 k-points): 21 s on 4 vCPUs (AMD EPYC).", "r²SCAN single point with band energies, 2 runs (6 atoms, 400 k-points): 9 s (bands at 308 k-points) and 11 s (bands at 320 k-points) on 16 vCPUs (AMD EPYC).", "BoltzTraP2, band interpolation and Boltzmann transport, 2 runs (6 atoms, 6 bands): 7 s (120 irreducible k-points) and 7 s (308 irreducible k-points) on 4 vCPUs (AMD EPYC).", "Together these used 7.7 vCPU-minutes."]}}